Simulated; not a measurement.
{"formula": "Y5Ir2Ag2", "space_group": "Cmce", "property": "plasma frequency and Fermi velocity", "method": {"name": "r²SCAN", "program": "The DFT code and BoltzTraP2 26.3.1", "known_error": "In our tests on 28 metals, its plasma frequencies missed the measured ones by 13% in the median and were mostly too high, most of all in the magnets Fe and FeSn, at 1.7 and 2.6 times the measured."}, "notes": ["BoltzTraP2 interpolated the bands from 1567 irreducible k-points. The sums over the Fermi surface are at 300 K, without spin–orbit coupling. The plasma frequency is Drude's, unscreened. All electrons are taken to have one mean free path λ, which isn't calculated. Correlations that make electrons heavier are left out."], "structure": {"cell": {"a": 15.485, "b": 7.401, "c": 7.636}, "sites": [["Y", "4a", 0, 0, 0], ["Y", "16g", 0.1264, 0.1721, 0.3264], ["Ir", "8f", 0, 0.1287, 0.6318], ["Ag", "8d", 0.212, 0, 0]], "relaxed_in": "r²SCAN", "starting_structure": "a calculated one from the Alexandria database"}, "values": {"plasma_frequency_eV": 2.43, "rms_fermi_velocity_1e5_m_per_s": 2.54, "resistivity_times_mean_free_path_1e-16_ohm_m2": 22.9, "lowest_plasma_frequency_eV": 2.09, "highest_plasma_frequency_eV": 2.86, "resistivity_times_mean_free_path_along_best_axis_1e-16_ohm_m2": 18.1, "resistivity_times_mean_free_path_along_worst_axis_1e-16_ohm_m2": 28.4}, "ground_state": {"method": "r²SCAN", "program": "dft", "energy_above_hull_meV_per_atom": 49, "magnetic_order": "none"}, "notes_on_the_results": {"notes": ["The plasma frequency is 2.86 eV along c, 2.28 along b and 2.09 along a, with a root mean square of 2.43. On their own k-mesh, these sums have 0.85 states per eV and atom at the Fermi level.", "The resistivity times λ is 18.1 × 10⁻¹⁶ Ω m² along c, 24.7 along b and 28.4 along a, with a harmonic mean of 22.9."]}, "run_times": {"this_property": ["r²SCAN single point with band energies, 10 runs (18 atoms, 120 k-points): from 21 s (bands at 40 k-points) to 98 s (bands at 784 k-points) on 16 vCPUs, summing to 8.4 min.", "BoltzTraP2, band interpolation and Boltzmann transport, 5 runs (18 atoms): from 2 s (11 bands, 100 irreducible k-points) to 17 s (11 bands, 1,567 irreducible k-points) on 4 vCPUs (AMD EPYC), summing to 34 s.", "Together these used 2.3 vCPU-hours."]}}